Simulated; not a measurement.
{"formula": "AgInTeS", "space_group": "Cc", "property": "point defect", "of": {"defect": "In on Ag's site"}, "method": {"name": "HSE06 supercell at one k-point, with the atoms held where r²SCAN+rVV10 left them after a search in PBEsol, and corrected for its size", "program": "VASP 6.6.1, with our DFT code for the band gap and the permittivities, and pydefect 0.10.1 for the correction"}, "notes": ["Charges from +2 to 0 were calculated, in a supercell of 48 atoms whose images lie 11.4 Å apart. There, at one mean-value k-point, away from Γ, VASP relaxed twelve defect structures with PBEsol, and then, with r²SCAN+rVV10, the best at each charge that the defect held. A relaxation stops, often at its first step in the second functional, once it is predicted to gain under 4 meV more in the first or 8 meV in the second, and that gain is counted. One that runs out of steps may have up to 50 meV left. The size correction (after Kumagai and Oba) uses a static permittivity of 10.8 to 12.1 by axis.", "Only the nearest neighbours are listed, so longer bonds may be left out.", "The remaining notes are on the crystal's structure and ground state.", "r²SCAN+rVV10 puts Cu's and Ag's filled d levels too high, so such a compound's gap is typically 0.6 to 1.1 eV too narrow, and can close."], "caution": "Some of these results are doubtful; see the notes after them.", "values": {"host_band_gap_eV": 1.15, "stable_charges": [2, 0], "further_charges_may_be_stable": true, "transition_levels": [{"charges": "+2/0", "above_valence_band_eV": 1.02, "below_conduction_band_eV": 0.13}]}, "structure": {"cell": {"a": 8.691, "b": 8.729, "c": 7.32, "beta": 124.99}, "sites": [["Ag", "4a", 0, 0.1568, 0], ["In", "4a", 0.0345, 0.3861, 0.5001], ["Te", "4a", 0.1433, 0.1172, 0.7469], ["S", "4a", 0.1464, 0.3856, 0.2531]], "relaxed_in": "r²SCAN+rVV10", "starting_structure": "a calculated one from the Open Quantum Materials Database"}, "ground_state": {"method": "r²SCAN+rVV10", "program": "our DFT code", "energy_above_hull_meV_per_atom": 34, "magnetic_order": "none"}, "repeats": [{"of": "the study of a defect in HSE06", "report": ["Our DFT code repeated one HSE06 run for each charge that counts, on the structure that was picked from VASP's runs, with its own PAW files. Counting from the valence-band top, it has (+2/0) at 1.01 eV (1.02 eV). VASP's values are in brackets. The gap, the step from the supercell's k-point to the true valence-band top and the permittivity weren't repeated. Our DFT code's orbitals weren't examined, so VASP's runs decide which states count.", "VASP finds no acceptor level, and the states that our DFT code repeated give none."], "run_times": {"this_calculation": ["Our DFT code, HSE06 single point, 4 runs (48 atoms, 1 k-point): from 90 s to 4.9 min (spin-polarised, charged cell) on 16 vCPUs (Intel Xeon), summing to 10 min.", "pydefect, finite-size charge corrections, 2 runs: 2 to 3 s each on 4 vCPUs (AMD EPYC).", "Our DFT code, r²SCAN+rVV10 single point with band energies (8 atoms, 80 k-points, bands at 26 k-points): 20 s on 4 vCPUs (Intel Xeon).", "Together these used 2.7 vCPU-hours."]}}], "notes_on_the_results": {"notes": ["VASP then ran HSE06 on four of the defect's structures and on the perfect cell, with the atoms held. Those are the states that were stable in r²SCAN or might become so, and the hybrid hasn't tested any other charge. The valence-band top is the perfect cell's highest level, moved by r²SCAN's step from its k-point to the true top, and the gap of 1.2 eV is HSE06's by our DFT code. These values leave out spin–orbit coupling, which narrows the ground state's gap by 0.05 eV.", "As the Fermi level rises through the gap, the defect's charge goes from +2 to 0. (+2/0) lies 1.02 eV above the valence-band top and 0.13 eV below the conduction-band bottom. It takes more than one electron at once, but there the charge +1 lies 0.08 eV higher by a hydrogen-like estimate, so near that a negative U isn't shown. No negative state was found to be stable in the gap.", "Counting from the valence-band top, the study from r²SCAN+rVV10's energies, in the same gap, has (+2/0) at 0.93 eV.", "At a charge of +2, it has 2 S at 2.52 Å and 2 Te at 2.81 Å, where Ag had 2 S at 2.52 to 2.55 Å and 2 Te at 2.78 to 2.82 Å. At a charge of 0, it has 2 S at 2.77 to 2.88 Å, 2 Te at 3.08 to 3.58 Å, 1 Ag at 3.16 Å and 1 In at 3.34 Å, where Ag had 2 S at 2.52 to 2.55 Å and 2 Te at 2.78 to 2.82 Å, and lies 1.1 Å off the site.", "No run was made at a negative charge, since the search stops where PBEsol shows no level of the defect's own for more electrons, so such a state isn't ruled out."], "on_the_method": {"known_error": "This sort of defect wasn't checked systematically, but donors' levels deeper than 0.1 eV were 0.3 eV from measured ones on average, and anion vacancies' 0.5 eV."}}, "run_times": {"this_property": ["Our DFT code, r²SCAN single point, 2 runs (8 atoms): 7 s (45 k-points) and 15 s (180 k-points) on 4 vCPUs (AMD EPYC).", "Our DFT code, r²SCAN single point with band energies (8 atoms, 5×5×5 k-mesh, bands at 171 k-points): 21 s on 16 vCPUs (AMD EPYC).", "Our DFT code, r²SCAN single point with band energies (8 atoms, 5×5×5 k-mesh, bands at 5 k-points): 23 s on 4 vCPUs (AMD EPYC).", "Our DFT code, HSE06 single point with band energies (8 atoms, 75 k-points, bands at 1 k-point): 2.2 min on 16 vCPUs (AMD EPYC).", "Our DFT code, HSE06 single point (8 atoms, 75 k-points): 1.8 min on 16 vCPUs (AMD EPYC).", "Our DFT code, r²SCAN single point with band energies (8 atoms, 80 k-points, bands at 4 k-points): 12 s on 4 vCPUs (AMD EPYC).", "Our DFT code, r²SCAN DFPT Γ-point phonons, permittivity and Born charges with their ground state (8 atoms, 180 k-points, further k-points of its own for the field's response): 2.6 min on 16 vCPUs (AMD EPYC).", "pydefect, finite-size charge corrections, 18 runs: 2 to 3 s each on 4 vCPUs, summing to 40 s.", "Its runs, timed or not, include those on the perfect crystal, and the semilocal search for the defect's structures."]}}